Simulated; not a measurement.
{"formula": "Li5Mn3Cr2O10", "space_group": "P-1", "property": "magnetic ground state among collinear orders", "method": {"name": "r²SCAN+U (U = 1.7 eV on Mn and 1 eV on Cr)", "program": "dft", "known_error": "On oxides and halides with a U in our tests, it told rightly whether a magnet has a net moment or is an antiferromagnet in 158 of 184, missed measured ordered moments by 0.3 μB on average, and gave an order to 10 of 11 that really have none. Its competing phases and elements may have used any of our builds. Put on one zero, their energies agreed within 0.13 meV per atom in nine of ten, but about one magnetic run in fifty ended in another state."}, "notes": ["The moments are spins alone, and a site's is that within a sphere whose radius is about 0.4 of its atom's shortest bond.", "A label such as Mn1 counts that element's sites, in the structure's order.", "In our tests on oxides, the gap in r²SCAN with a U missed measured ones by 0.5 eV on average, and was about as often too wide as too narrow."], "caution": "Some of these results are doubtful; see the notes after them.", "structure": {"cell": {"a": 5.127, "b": 5.135, "c": 7.636, "alpha": 104.16, "beta": 108.24, "gamma": 99.49}, "sites": [["Li", "1a", 0, 0, 0], ["Li", "2i", 0.2253, 0.1085, 0.7244], ["Li", "2i", 0.425, 0.7059, 0.9192], ["Mn", "1g", 0, 0.5, 0.5], ["Mn", "2i", 0.3926, 0.1938, 0.395], ["Cr", "2i", 0.1927, 0.601, 0.1926], ["O", "2i", 0.029, 0.2698, 0.2677], ["O", "2i", 0.1857, 0.3667, 0.9492], ["O", "2i", 0.2132, 0.8235, 0.4605], ["O", "2i", 0.3832, 0.9507, 0.1631], ["O", "2i", 0.4148, 0.4269, 0.645]], "relaxed_in": "r²SCAN+U (U = 1.7 eV on Mn and 1 eV on Cr)", "starting_structure": "a calculated one from the Alexandria database"}, "values": {"magnetic_order": "antiferromagnetic", "kind_of_order_is_decided_in_this_method": true, "net_moment_μB_per_formula_unit": 0.0, "site_moments_μB": {"Mn1": [3.43, -3.43], "Mn2": [3.27, -3.27], "Cr": [2.36, -2.36], "O5": [0.13, -0.13]}, "list_of_orders": [{"order": "the ground state's order (spins opposed in all of the Cr–Cr pairs at 2.83 Å, all of the Cr–Mn2 pairs at 2.91 Å, all of the Mn1–Mn2 pairs at 2.94 Å, none at 4.19 Å and none of the Cr–Mn1 pairs at 4.24 Å)", "energy_meV_per_magnetic_atom": -21}, {"order": "spins opposed in none of the Cr–Cr pairs at 2.83 Å, all of the Cr–Mn2 pairs at 2.91 Å, all of the Mn1–Mn2 pairs at 2.94 Å, none at 4.19 Å and none of the Cr–Mn1 pairs at 4.24 Å", "energy_meV_per_magnetic_atom": -14.2}, {"order": "spins opposed in all of the Cr–Cr pairs at 2.83 Å, none of the Cr–Mn2 pairs at 2.91 Å, none of the Mn1–Mn2 pairs at 2.94 Å, none at 4.19 Å and none of the Cr–Mn1 pairs at 4.24 Å", "energy_meV_per_magnetic_atom": -7.1}, {"order": "parallel spins", "energy_meV_per_magnetic_atom": 0}, {"order": "Cr opposed to Mn (spins opposed in none of the Cr–Cr pairs at 2.83 Å, all of the Cr–Mn2 pairs at 2.91 Å, none of the Mn1–Mn2 pairs at 2.94 Å, none at 4.19 Å and all of the Cr–Mn1 pairs at 4.24 Å)", "energy_meV_per_magnetic_atom": 2.2}, {"order": "spins opposed in all of the Cr–Cr pairs at 2.83 Å, none of the Cr–Mn2 pairs at 2.91 Å, none of the Mn1–Mn2 pairs at 2.94 Å, all at 4.19 Å and all of the Cr–Mn1 pairs at 4.24 Å", "energy_meV_per_magnetic_atom": 10.0}]}, "ground_state": {"method": "r²SCAN+U", "program": "dft", "energy_above_hull_meV_per_atom": 42}, "notes_on_the_results": {"notes": ["By their coarse meshes of k-points, the list's energies can be several meV off.", "Spins are opposed in all of the Cr–Cr pairs at 2.80 Å and in all of the Cr–Mn2 pairs at 2.90 Å. The pairs that O bridges at over 140° are Mn–O–Mn at 4.18 Å (172°), all parallel; and Cr–O–Mn at 4.26 Å (173°), all parallel.", "This is the lowest state found from 38 collinear starts. The list's distances and energies, per Mn or Cr atom, are from rougher runs with fewer k-points, on the structure relaxed from parallel spins. With the two compared states relaxed and with the full k-points, this state lies 25 meV per Mn or Cr atom below parallel spins. The list leaves out further states, from −6.2 up.", "The electrons with a U may settle in several states, and this is the lowest that a search found in this cell."]}}